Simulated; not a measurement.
{"formula": "ScRh2PdB", "space_group": "P4/mmm", "property": "optical response and colour of a metal", "method": {"name": "r²SCAN", "program": "dft", "known_error": "In our tests on 21 metals, its reflectance near 633 nm missed the measured one by 4 percentage points in the median, but by 19 to 28 in copper, TiN and AuAl₂, and in an earlier test by 38 in VN."}, "notes": ["The spectrum is that of independent particles, without local fields or spin–orbit coupling. The free electrons' damping isn't calculated, but taken as 0.1 eV. The transitions between bands are smeared by 0.1 eV, and their lifetimes, which would smooth peaks and dips, are left out.", "A reflectance is a flat surface's at normal incidence, and the colour is that of its mirror reflection in daylight. They and ε are means over polarisations. The film is free-standing and has that mean ε, and the sunlight is AM1.5G. The sphere is far smaller than the wavelength, and a value for a range is a mean over photon energy.", "The lowest plasmon is taken as the first energy at which ε₁ rises through zero with an ε₂ under 2, or under 5 if that zero is sharp. The strongest peak of energy loss can lie far higher. Over 8 eV ε₁ often grazes zero, so the plasmon can be many eV wide, and another zero could have counted. Its energy hasn't been tested against measurement."], "structure": {"cell": {"a": 4.113, "c": 4.124}, "sites": [["Sc", "1a", 0, 0, 0], ["Rh", "2e", 0, 0.5, 0.5], ["Pd", "1c", 0.5, 0.5, 0], ["B", "1d", 0.5, 0.5, 0.5]], "relaxed_in": "r²SCAN", "starting_structure": "a calculated one from the Alexandria database"}, "values": {"unscreened_plasma_energy_of_free_electrons_eV": 1.53, "least_unscreened_plasma_energy_over_polarisations_eV": 1.03, "polarisation_of_plasmon_and_onset": "across c", "lowest_plasmon_eV": 13.9, "interband_onset_eV": null, "reflectance_percent": {"450 nm": 58, "550 nm": 61, "633 nm": 59, "650 nm": 58}, "permittivity_at_633_nm": {"ε1": 13, "ε2": 38}, "interband_ε2": {"0.5 eV": 11, "0.75 eV": 17, "1 eV": 22, "1.25 eV": 29, "1.5 eV": 34, "2 eV": 39, "3 eV": 16, "5 eV": 7.5}, "colour_CIELAB": {"L*": 82, "a*": -1, "b*": 2, "C*": 2}, "sunlight_absorbed_by_an_opaque_piece_percent": 43, "daylight_through_a_10_nm_film_percent": 14, "width_of_hyperbolic_range_eV": 0.0, "absorption_of_a_small_sphere_in_water_um2_per_um3": {"400 to 700 nm": 11, "700 to 1350 nm": 2.4}, "mean_interband_ε2_from_800_to_2500_nm": 23}, "ground_state": {"method": "r²SCAN", "program": "dft", "energy_above_hull_meV_per_atom": 7, "magnetic_order": "none"}, "notes_on_the_results": {"notes": ["The free electrons' plasma energy is 1.53 eV (1.7 across c and 1.0 along c). The plasmon is given for light polarised across c, where the crystal conducts best. That polarisation's ε₁ first rises through zero at 0.24 eV, but with an ε₂ of 25 that is too damped to count as a plasmon. The lowest zero that is sharp, or has little loss, is the plasmon at 13.90 eV.", "Up to 8 eV, the mean ε₂ of the transitions between bands has local peaks of 39 at 2.0 eV and 7.1 at 7.5 eV. For light polarised across c, the ε₂ of the transitions between bands is already over 1 at 0.3 eV, the lowest energy that is looked at, so no onset is given. A clear window, in which it stays under 1 just above the plasmon, is looked for only where the plasmon lies under 5 eV.", "At 633 nm, depending on the polarisation, it reflects 56% across c and 65% along c, a contrast of 9 points.", "The absorption of a small sphere of it in water has no strong, clear peak between 0.5 and 5 eV, but rises to 72 μm² per μm³ by 5 eV. The sphere's plasmon needs ε₁ near −3.5 and a small ε₂.", "From 2.90 eV to 3.64 eV, ε₁ is negative for one polarisation and positive for another, and that is the widest of several such stretches. But to count as hyperbolic it has to be larger in size than ε₂ in both, and no such range is 0.05 eV wide. Within that stretch it comes nearest at 3.36 eV, where ε is −2.8 + 12i across c and 3.1 + 14i along c."]}, "run_times": {"this_property": ["r²SCAN single point with independent-particle optics (5 atoms, 864 k-points, 77 bands, k·p interpolation between the k-points): 36 s on 4 vCPUs (AMD EPYC)."]}}